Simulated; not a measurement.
{"fragment": "CH4", "formula": "CH4", "face": "MnP-type RhSi(011)", "about": "Part of a network of reactions for the thermal atomic layer deposition of RhSi on itself. The slab was cut from the crystal at rev-vdW-DF2's lattice (a = 5.570, b = 3.107, c = 6.393 Å), and is 7.0 Å thick, with its lowest 50% of atoms held and Si outermost. In rev-vdW-DF2 it had the lowest surface energy of 38 endings of 9 low-index faces that aren't polar, each in its smallest cell, at chemical potentials midway between those of the film's equilibria with its two neighbouring solids. In rev-vdW-DF2's tests of this slab with Cl, CO and an adatom, a finer k-mesh than the energies' moved an energy of adsorption by up to 0.02 eV (1.2%), and more held layers by 0.05 eV (3.8%), where the percentages are of those energies' mean size. The film is taken to be this form of the crystal, though it may grow in another, or be amorphous.", "method": "Plane-wave PAW DFT. rev-vdW-DF2 made the structures and vibrations, from starts that learned potentials proposed, and r²SCAN+rVV10, optB88-vdW and RPBE are single points on those structures. optB88-vdW is close kin to rev-vdW-DF2, so their agreement shows little, and RPBE has no dispersion, so it binds large fragments too weakly. A star marks what is adsorbed. Each fragment is alone in its cell on a clean face, where a film that grows is crowded and rough. Energies are electronic, with no zero-point energy unless they say so. The slab is Rh48Si48, with its lowest 48 atoms held, in a cell of 1.58 nm² by 25 Å, with a dipole correction. Its k-mesh is 2×2 shifted for structures and 2×2 shifted for energies, which are extrapolated from a Gaussian smearing of 0.2 eV. Each energy had a search for lower electronic states. rev-vdW-DF2's also tested for a magnet, and the other methods have spin only where it found one. Free molecules and solids were relaxed in rev-vdW-DF2 too, in cells and meshes of their own, and each method has one cutoff for them and the slab. Atoms count as bonded within 1.22 times the sum of their covalent radii plus 0.1 Å, and hollows of different stacking aren't told apart. Wavenumbers are with the slab held still, so by the reduced mass the stretch of a bond to one of its atoms is too low, by up to about half where that atom is much the lighter.", "search": "The learned potential PET-MAD relaxed 32 starts, which were made by docking it at random sites. It then tried 16 changes to the lowest. Another learned potential relaxed 96 more starts. DFT relaxed 5 of the proposed structures.", "known_errors": ["Against 9 binding energies of H, O and small molecules on Ru, Rh and Ir, derived from measurements, the mean absolute error was 0.33 eV (29% of the mean size) in rev-vdW-DF2, 0.49 (43%) in r²SCAN+rVV10, 0.33 (29%) in optB88-vdW and 0.29 (25%) in RPBE. In rev-vdW-DF2, all of them were too strong. RPBE's error is mostly that of NH₃ and two alkanes, which it binds too weakly or not at all. In rev-vdW-DF2, 7 differences between them of over 0.2 eV (0.61 on average) were 25% off, and 100% had the right sign. So rev-vdW-DF2 missed our pass mark (0.2 eV and 25%, with differences under 50% off and 85% right in sign). Trends between faces are barely tested. No measured case had a halogen, a precursor or a large ligand, or was on Mo or a compound.", "A random 75 early fragments were searched again, about three times as hard and from another seed. In rev-vdW-DF2 that found a state over 0.1 eV lower (3% of a mean formation energy) in 6 of them, by at most 0.8 eV. The larger ones among them had had about 50 to 65 starts on PET-MAD, where later ones have 112."], "adsorption_energy_eV": {"reaction": "CH4(g) → CH4*", "rev-vdW-DF2": -0.15, "r²SCAN+rVV10": -0.18, "optB88-vdW": -0.2, "RPBE": 0.09, "range": "0.29 eV, 187% of their mean size (0.05 eV without RPBE)", "signs": "differ, but only by RPBE's"}, "desorption": {"about": "Whole, by detailed balance with an ideal gas, assuming that every collision sticks with no barrier, on 15 sites a nm². It may react sooner. The adsorbate's atoms vibrate harmonically on a rigid slab, with imaginary modes and those under 50 cm⁻¹ raised to that, which understates the entropy of what is loosely bound.", "°C": [200, 300, 400], "rev-vdW-DF2_zero_point_change_on_adsorbing_eV": 0.02, "free_energy_of_adsorption_at_10_Pa_eV": {"rev-vdW-DF2": [0.66, 0.81, 0.96], "r²SCAN+rVV10": [0.63, 0.78, 0.93], "optB88-vdW": [0.61, 0.77, 0.92]}, "log10_rate_constant_per_s": {"rev-vdW-DF2": [11.3, 11.4, 11.4], "r²SCAN+rVV10": [11.0, 11.1, 11.2], "optB88-vdW": [10.8, 11.0, 11.1], "range": [0.5, 0.4, 0.3]}, "unbound_at_this_structure_or_too_weakly_bound_for_a_rate_in": ["RPBE"]}, "in_rev-vdW-DF2": {"bonded": "no bond to the slab", "bonds_to_the_slab_Å": "none, and the nearest contact is 2.88 Å", "own_bonds_Å": {"C1–H2": 1.1, "C1–H3": 1.1, "C1–H4": 1.1, "C1–H5": 1.1}, "bader_charge_e": -0.03, "bader_charges_e": {"C1": -0.01, "H2": -0.0, "H3": -0.01, "H4": -0.0, "H5": 0.0}, "work_function_eV": {"clean": 4.84, "with_it": 4.81}, "largest_move_of_a_slab_atom_Å": 0.01, "wavenumbers_cm-1": "22i 31 63 72 86 109 1279 1283 1284 1494 1500 2923 3016 3045 3050", "structure_Å": "C1 0.00 0.00 2.93; H2 -0.66 -0.73 2.45; H3 0.46 0.64 2.16; H4 0.78 -0.53 3.49; H5 -0.58 0.63 3.62"}, "run_times": ["a search for a fragment's poses with the learned potential PET-MAD (101 atoms): 117 s on 16 vCPUs (AMD EPYC).", "relaxations with a learned potential, and not DFT (101 atoms): 10 s on one shared H100.", "rev-vdW-DF2 relaxation of a slab, 6 runs (96 to 101 atoms): 34 to 625 s each on 16 vCPUs (AMD EPYC, Intel Xeon).", "rev-vdW-DF2 single point on a slab, with a search for lower electronic states, 3 runs (96 to 101 atoms): 30 to 397 s each on 16 vCPUs (AMD EPYC, Intel Xeon).", "r²SCAN+rVV10 single point on a slab, with a search for lower electronic states, 2 runs (96 to 101 atoms): 138 to 140 s each on 16 vCPUs (AMD EPYC).", "optB88-vdW single point on a slab, with a search for lower electronic states, 2 runs (96 to 101 atoms): 26 to 61 s each on 16 vCPUs (AMD EPYC).", "RPBE single point on a slab, with a search for lower electronic states, 2 runs (96 to 101 atoms): 19 to 94 s each on 16 vCPUs (AMD EPYC, Intel Xeon).", "rev-vdW-DF2 force constants of an adsorbate by finite differences in the DFT code (101 atoms): 474 s on 16 vCPUs (AMD EPYC)."]}